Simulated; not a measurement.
{"subject": "a clean grain boundary", "material": "Ir (fcc)", "boundary": "Σ5 (670)/(9-20)[001] asymmetric tilt boundary", "method": "Plane-wave PAW DFT in our DFT code, at 0 K, without vibrations or spin–orbit coupling. The cell is a periodic bicrystal of 138 atoms, with two equivalent boundaries about 15 Å apart. r²SCAN relaxed its atoms (to 0.01 eV/Å, from a shaken start in place of the program's test for saddles) and its third vector, with the other two held at r²SCAN's bulk lattice. The boundary's energy is the bicrystal's excess over the perfect crystal, on the same k-points in the plane. The work of separation is the energy to part one boundary into two faces in the same repeat, so it has no plastic work and no larger reconstruction. The faces are as the cut leaves them, and may keep part of the boundary. r²SCAN relaxed the faces on a coarser mesh, and their energy is on the bicrystal's. The values in PBEsol and RPBE are single points on r²SCAN's structures, scaled evenly to each method's own bulk volume. The bicrystal's mesh has 48 k-points, a Gaussian smearing of 0.15 eV is extrapolated to none, and the smooth cutoff's middle is 570 eV in r²SCAN, 450 eV in PBEsol and 450 eV in RPBE. The search for lower electronic states was on for these energies.", "search": "Potentials only proposed the structures. 1,904 trials, many with annealing, varied the grains' slide and the boundary's number of atoms, in one coincidence cell alone. Most ran on the learned potential NEP89, and the learned potential PET-MAD ranked the best. The first two searches, which were independent, ended on the same energy. r²SCAN relaxed 3 candidates, and this is the lowest that ended soundly, or the simplest within 0.003 J/m² plus 0.7% of it. The cut is the weakest that the potential found among 95 flat and wavy ones, with the two weakest compared in r²SCAN.", "lab_check": "This sort missed its lab check, of clean boundaries in metals. The median of three of our higher-energy boundaries stood for a polycrystal. The energies were measured hot, and ours are at 0 K. Works of separation are unchecked.", "our_tests": "These are of samples from all our crystals. Of 62 boundaries searched again, about three times as long and from other seeds, 4 fell by 3 to 5% in energy and no other by over 1%. In 30, grains 1.7 times as thick changed the energy by 1.3% on average (at most 6.5%), and the excess volume by 0.03 Å (10% of its mean). Relaxing 13 again, with no symmetry and the program's own tolerances and test for saddles, left 12 within 0.5%, while one grain of the other transformed. On six, VASP's r²SCAN was within 3% of our DFT code's in the work of separation, and in the energy within 4%, or 0.003 J/m² for a twin of 0.02.", "geometry": {"disorientation_deg": 36.9, "lower_grain's_directions": {"x": "[001]", "y": "[7-60]"}, "r²SCAN_lattice_constants_A": [3.845, 3.845, 3.845], "in_series": ["the misorientation of the (310) twin, on other planes through [001], at 31.0° (the plane's inclination to (310))"]}, "boundary_energy_J_m2": {"r²SCAN": 1.824, "PBEsol": 1.997, "RPBE": 1.67}, "work_of_separation_J_m2": {"r²SCAN": 4.88, "PBEsol": 5.12, "RPBE": 3.96}, "agreement": "The methods agree on the sign of the boundary's energy, and span 18% of r²SCAN's value. The methods agree on the sign of the work of separation, and span 24% of r²SCAN's value.", "r²SCAN_plain_faces": {"about": "r²SCAN relaxed the perfect crystal's slab, 14 Å thick or more and in its smallest repeat, at the flat cut on this plane that the potential found weakest. Where the grains' planes differ, it's the mean of their two slabs. The work to those faces is the work of that cleaving less the boundary's energy.", "work_of_cleaving_the_perfect_crystal_J_m2": 6.52, "work_of_separation_to_those_faces_J_m2": 4.7}, "r²SCAN_form": {"about": "A bond joins atoms within 3.28 Å. An atom is disturbed if its nearest shells, of twelve or more atoms, lie, as a root mean square, over a tenth of the shortest bond from their places in either grain. A hole's radius is the distance from its middle to the nearest nucleus. Counts are for one boundary.", "excess_volume_A3_per_A2": 0.43, "repeat_in_coincidence_cells": 1, "repeat's_area_A2": 68.2, "the_boundary's_plane_is": "no mirror or glide plane", "disturbed_atoms_per_nm2": 33.7, "net_bonds_missing_per_nm2": 23.5, "bonds_cut_in_separation_per_nm2": 47.0, "shortest_distances_A": {"bicrystal": {"Ir–Ir": 2.42}, "bulk": {"Ir–Ir": 2.72}}, "roomiest_hole's_radius_A": {"bicrystal": 2.24, "bulk": 1.92}}, "r²SCAN_sites": {"about": "The 12 most disturbed of the boundary's unlike sites, and then the bulk's.", "columns": ["element", "height_over_the_boundary_A", "in_each_repeat", "bonds", "shortest_bond_A", "mean_bond_A", "voronoi_volume_A3", "bader_charge_e"], "rows": [["Ir", -1.64, 1, 11, 2.6, 2.78, 15.7, -0.06], ["Ir", 0.86, 1, 10, 2.5, 2.76, 16.0, -0.07], ["Ir", 0.42, 1, 12, 2.65, 2.84, 16.6, -0.02], ["Ir", -0.62, 1, 12, 2.66, 2.84, 16.6, -0.03], ["Ir", 1.51, 1, 11, 2.64, 2.8, 16.4, -0.04], ["Ir", -0.01, 1, 10, 2.43, 2.66, 14.4, -0.01], ["Ir", -2.07, 1, 10, 2.42, 2.66, 14.5, -0.03], ["Ir", -1.04, 1, 10, 2.42, 2.66, 14.5, -0.01], ["Ir", 1.19, 1, 10, 2.42, 2.7, 15.3, -0.01], ["Ir", 0.15, 1, 10, 2.42, 2.7, 15.3, -0.01], ["Ir", 0.05, 1, 10, 2.65, 2.79, 17.5, 0.02], ["Ir", 2.22, 1, 10, 2.43, 2.67, 14.9, 0.01], ["Ir", "bulk", null, 12, 2.72, 2.72, 14.2, 0.0]]}, "r²SCAN_other_forms": [{"repeat_in_coincidence_cells": 1, "boundary_energy_J_m2": 1.87, "excess_volume_A3_per_A2": 0.42}, {"repeat_in_coincidence_cells": 1, "boundary_energy_J_m2": 1.955, "excess_volume_A3_per_A2": 0.38}], "r²SCAN_structure": {"about": "The relaxed bicrystal, in Cartesian Å. One boundary lies at z = 14.82, and the other at about -1.", "cell": [[3.845, 0.0, 0.0], [-1.922, 17.724, 0.0], [1.922, -1.16, 29.643]], "atoms": ["Ir 1.92 14.52 0.20", "Ir 1.92 11.85 0.32", "Ir 1.92 8.98 0.75", "Ir 1.92 6.38 0.81", "Ir 1.92 3.66 1.04", "Ir 1.92 0.95 1.26", "Ir 0.00 15.94 1.39", "Ir 0.00 13.22 1.58", "Ir 0.00 10.57 1.82", "Ir 0.00 7.83 2.07", "Ir 0.00 5.13 2.32", "Ir 0.00 2.40 2.49", "Ir 1.92 17.40 2.67", "Ir 1.92 14.69 2.88", "Ir 1.92 12.00 3.05", "Ir 1.92 9.30 3.34", "Ir 1.92 6.57 3.54", "Ir 1.92 3.86 3.75", "Ir 1.92 1.14 3.96", "Ir 0.00 16.16 4.11", "Ir 0.00 13.45 4.32", "Ir 0.00 10.74 4.55", "Ir 0.00 8.03 4.77", "Ir 0.00 5.31 5.02", "Ir 3.84 2.60 5.19", "Ir 3.84 -0.11 5.39", "Ir 1.92 14.91 5.60", "Ir 1.92 12.20 5.78", "Ir 1.92 9.49 6.03", "Ir 1.92 6.78 6.24", "Ir 1.92 4.06 6.47", "Ir 1.92 1.35 6.66", "Ir 0.00 16.37 6.83", "Ir 0.00 13.66 7.03", "Ir 0.00 10.95 7.26", "Ir 0.00 8.23 7.47", "Ir 0.00 5.52 7.72", "Ir 3.84 2.81 7.90", "Ir 3.84 0.11 8.11", "Ir 1.92 15.12 8.31", "Ir 1.92 12.41 8.48", "Ir 1.92 9.69 8.73", "Ir 1.92 6.98 8.95", "Ir 1.92 4.27 9.18", "Ir 1.92 1.57 9.38", "Ir 0.00 16.58 9.53", "Ir 0.00 13.86 9.75", "Ir 0.00 11.15 9.95", "Ir 0.00 8.42 10.16", "Ir 3.84 5.73 10.44", "Ir 3.84 3.03 10.61", "Ir 3.84 0.33 10.83", "Ir 1.92 15.33 11.01", "Ir 1.92 12.60 11.18", "Ir 1.92 9.89 11.43", "Ir 1.92 7.16 11.68", "Ir 1.92 4.50 11.92", "Ir 1.92 1.79 12.11", "Ir 0.00 16.78 12.24", "Ir 0.00 14.06 12.46", "Ir 0.00 11.34 12.69", "Ir 0.00 8.74 12.75", "Ir 3.84 5.88 13.18", "Ir 3.84 3.20 13.29", "Ir 3.84 0.54 13.56", "Ir 1.92 15.49 13.73", "Ir 1.92 12.89 13.78", "Ir 1.92 10.00 14.20", "Ir 0.00 17.07 14.81", "Ir 1.92 2.00 14.87", "Ir 3.84 7.77 14.97", "Ir 1.92 5.91 15.21", "Ir 0.00 14.16 15.24", "Ir 3.84 3.95 15.68", "Ir 1.92 11.95 16.01", "Ir 0.00 10.11 16.23", "Ir 3.84 0.43 16.33", "Ir 1.92 8.19 16.69", "Ir 0.00 16.10 17.05", "Ir 3.84 6.24 17.10", "Ir 1.92 14.27 17.27", "Ir 1.92 4.41 17.45", "Ir 0.00 12.36 17.75", "Ir 3.84 2.55 17.91", "Ir 1.92 10.43 18.17", "Ir 1.92 0.70 18.27", "Ir 3.84 8.59 18.54", "Ir 1.92 16.52 18.78", "Ir 1.92 6.70 18.96", "Ir 0.00 14.62 19.23", "Ir 3.84 4.83 19.38", "Ir 1.92 12.77 19.59", "Ir 1.92 2.96 19.74", "Ir 3.84 10.89 20.02", "Ir 3.84 1.08 20.21", "Ir 1.92 8.99 20.45", "Ir 1.92 -0.78 20.59", "Ir 3.84 7.14 20.83", "Ir 1.92 15.06 21.07", "Ir 1.92 5.25 21.26", "Ir 0.00 13.18 21.53", "Ir 3.84 3.38 21.61", "Ir 1.92 11.31 21.88", "Ir 1.92 1.50 22.07", "Ir 3.84 9.43 22.31", "Ir 3.84 -0.38 22.55", "Ir 1.92 7.57 22.69", "Ir 0.00 15.49 22.93", "Ir 3.84 5.68 23.12", "Ir 1.92 13.61 23.40", "Ir 1.92 3.80 23.55", "Ir 3.84 11.74 23.76", "Ir 3.84 1.95 23.91", "Ir 1.92 9.86 24.18", "Ir 1.92 0.04 24.36", "Ir 3.84 7.97 24.60", "Ir 1.92 15.87 24.87", "Ir 1.92 6.13 24.97", "Ir 3.84 14.02 25.23", "Ir 3.84 4.20 25.39", "Ir 1.92 12.16 25.69", "Ir 1.92 2.30 25.87", "Ir 3.84 10.33 26.04", "Ir 3.84 0.47 26.09", "Ir 1.92 8.38 26.45", "Ir 0.00 16.14 26.81", "Ir 3.84 6.45 26.91", "Ir 1.92 4.61 27.13", "Ir 3.84 12.61 27.46", "Ir 3.84 2.41 27.90", "Ir 1.92 10.65 27.93", "Ir 3.84 8.79 28.17", "Ir 1.92 14.57 28.27", "Ir 3.84 -0.50 28.33", "Ir 1.92 6.56 28.94", "Ir 1.92 3.67 29.36", "Ir 1.92 1.08 29.41", "Ir 3.84 16.03 29.58"]}, "run_times": ["search for the boundary's low forms, on the learned potential NEP89 (in LAMMPS) and the learned potential PET-MAD, 2 runs: 842 to 1,428 s each on 16 vCPUs (AMD EPYC).", "r²SCAN relaxation of the bulk, in our DFT code (1 atoms): 14 s on 16 vCPUs (AMD EPYC).", "r²SCAN relaxation of one form of the boundary, with single points of it and of the perfect crystal, in our DFT code, 3 runs (138 to 142 atoms): 494 to 958 s each on 32 vCPUs (AMD EPYC, Intel Xeon).", "r²SCAN single points of the bicrystal and the perfect crystal, in our DFT code, 3 runs (138 to 142 atoms): 5,347 to 6,110 s each on 32 vCPUs (AMD EPYC, Intel Xeon).", "search for the weakest cut, on the learned potential PET-MAD (138 atoms): 196 s on 16 vCPUs (AMD EPYC).", "r²SCAN relaxation and single point of the cleaved cell, in our DFT code, 2 runs (138 atoms): 8,350 to 12,833 s each on 32 vCPUs (Intel Xeon).", "PBEsol relaxation of the bulk, in our DFT code (1 atoms): 16 s on 16 vCPUs (AMD EPYC).", "PBEsol single points of the bicrystal and the perfect crystal, in our DFT code (138 atoms): 4,661 s on 32 vCPUs (AMD EPYC 9755).", "PBEsol single point of the cleaved cell, in our DFT code (138 atoms): 2,232 s on 32 vCPUs (Intel Xeon).", "RPBE relaxation of the bulk, in our DFT code (1 atoms): 12 s on 16 vCPUs (AMD EPYC).", "RPBE single points of the bicrystal and the perfect crystal, in our DFT code (138 atoms): 2,546 s on 32 vCPUs (AMD EPYC).", "RPBE single point of the cleaved cell, in our DFT code (138 atoms): 4,141 s on 32 vCPUs (Intel Xeon).", "search for the perfect crystal's weakest flat cut, on the learned potential PET-MAD (68 atoms): 49 s on 8 vCPUs (AMD EPYC).", "r²SCAN relaxation and single point of the cleaved cell, in our DFT code, 2 runs (68 atoms): 2,032 to 5,625 s each on 16 vCPUs (AMD EPYC, Intel Xeon)."]}